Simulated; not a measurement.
{"formula": "InSnSb", "space_group": "P3m1", "property": "plasma frequency and Fermi velocity", "method": {"name": "r²SCAN+rVV10", "program": "The DFT code and BoltzTraP2 26.3.1", "known_error": "In our tests on 28 metals, its plasma frequencies missed the measured ones by 13% in the median and were mostly too high, most of all in the magnets Fe and FeSn, at 1.7 and 2.6 times the measured."}, "notes": ["BoltzTraP2 interpolated the bands from 724 irreducible k-points. The sums over the Fermi surface are at 300 K, without spin–orbit coupling. The plasma frequency is Drude's, unscreened. All electrons are taken to have one mean free path λ, which isn't calculated. Correlations that make electrons heavier are left out."], "values": {"plasma_frequency_eV": 6.23, "rms_fermi_velocity_1e5_m_per_s": 11.0, "resistivity_times_mean_free_path_1e-16_ohm_m2": 14.7, "lowest_plasma_frequency_eV": 6.1, "highest_plasma_frequency_eV": 6.5, "resistivity_times_mean_free_path_along_best_axis_1e-16_ohm_m2": 13.8, "resistivity_times_mean_free_path_along_worst_axis_1e-16_ohm_m2": 15.3}, "structure": {"cell": {"a": 4.281, "c": 5.438}, "sites": [["In", "1a", 0, 0, 0], ["Sn", "1b", "1/3", "2/3", 0.3588], ["Sb", "1c", "2/3", "1/3", 0.6628]], "relaxed_in": "r²SCAN+rVV10", "starting_structure": "a calculated one from the Alexandria database"}, "ground_state": {"method": "r²SCAN+rVV10", "program": "dft", "energy_above_hull_meV_per_atom": 110, "magnetic_order": "none"}, "notes_on_the_results": {"notes": ["The plasma frequency is 6.10 eV in the ab plane and 6.50 along c, with a root mean square of 6.23. On their own k-mesh, these sums have 0.36 states per eV and atom at the Fermi level.", "The resistivity times λ is 15.3 × 10⁻¹⁶ Ω m² in the ab plane and 13.8 along c, with a harmonic mean of 14.7."]}, "run_times": {"this_property": ["r²SCAN+rVV10 single point with band energies, 4 runs (3 atoms, 486 k-points): from 14 s (bands at 101 k-points) to 17 s (bands at 320 k-points) on 4 vCPUs (AMD EPYC), summing to 60 s.", "r²SCAN+rVV10 single point with band energies (3 atoms, 486 k-points, bands at 724 k-points): 10 s on 16 vCPUs (AMD EPYC).", "BoltzTraP2, band interpolation and Boltzmann transport, 3 runs (3 atoms, 4 bands): from 7 s (101 irreducible k-points) to 9 s (238 irreducible k-points) on 4 vCPUs (AMD EPYC), summing to 24 s.", "Together these used 8.3 vCPU-minutes."]}}